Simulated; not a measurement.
{"formula": "Tl2SiS3", "space_group": "P-1", "property": "infrared spectrum", "method": {"name": "r²SCAN+rVV10, from the harmonic vibrations at Γ and the Born charges, with the response to a field in r²SCAN", "program": "dft", "known_error": "In our tests of r²SCAN on 200 measured infrared and Raman lines of 41 crystals, half of the frequencies were within 1.6% and nine in ten within 7%, soft ones worst, but no intensity was compared with a measurement."}, "notes": ["By symmetry, the optical modes are 18Ag, seen in Raman spectra alone; and 15Au, seen in infrared spectra alone.", "Only a few kinds of bond are examined in naming a mode's motion, so it may also stretch others.", "The lines are at their harmonic, transverse frequencies. Stability away from Γ wasn't calculated. Intensities are areas, averaged over directions and for a mole of the formula as it's written. A relative one has the largest as 100, and is null where symmetry forbids the line. Only the main shares of the kinetic energy are given.", "The values leave out spin–orbit coupling.", "The remaining notes are on the crystal's structure and ground state.", "The gap in r²SCAN+rVV10 is typically 20 to 30% too narrow, by our tests.", "With spin–orbit coupling a gap in r²SCAN+rVV10 is usually too narrow, so it needn't be nearer the real one than the gap without."], "caution": "The crystal's structure or ground state is in some doubt; see the notes after the results.", "structure": {"cell": {"a": 6.549, "b": 6.681, "c": 8.328, "alpha": 68.2, "beta": 90.86, "gamma": 68.52}, "sites": [["Tl", "2i", 0.0592, 0.1115, 0.1713], ["Tl", "2i", 0.3112, 0.2574, 0.6098], ["Si", "2i", 0.4538, 0.4318, 0.1789], ["S", "2i", 0.1277, 0.5076, 0.2269], ["S", "2i", 0.2996, 0.7474, 0.5977], ["S", "2i", 0.479, 0.7511, 0.9962]], "relaxed_in": "r²SCAN+rVV10", "starting_structure": "a calculated one from the Materials Project"}, "values": {"infrared_active_lines": 15, "strongest_line_cm-1": 490, "its_intensity_km_per_mol": 712, "total_intensity_km_per_mol": 2261, "highest_polar_longitudinal_frequency_cm-1": 590, "lines": [{"frequency_cm-1": 33, "symmetry": "Ag", "relative_intensity": null, "raman_active": true, "kinetic_energy": "Tl 95%"}, {"frequency_cm-1": 35, "symmetry": "Ag", "relative_intensity": null, "raman_active": true, "kinetic_energy": "Tl 99%"}, {"frequency_cm-1": 35, "symmetry": "Au", "relative_intensity": 0, "raman_active": false, "kinetic_energy": "Tl 96%"}, {"frequency_cm-1": 38, "symmetry": "Ag", "relative_intensity": null, "raman_active": true, "kinetic_energy": "Tl 92%"}, {"frequency_cm-1": 41, "symmetry": "Ag", "relative_intensity": null, "raman_active": true, "kinetic_energy": "Tl 97%"}, {"frequency_cm-1": 42, "symmetry": "Au", "relative_intensity": 3, "raman_active": false, "kinetic_energy": "Tl 87%"}, {"frequency_cm-1": 44, "symmetry": "Au", "relative_intensity": 1, "raman_active": false, "kinetic_energy": "Tl 94%"}, {"frequency_cm-1": 45, "symmetry": "Ag", "relative_intensity": null, "raman_active": true, "kinetic_energy": "Tl 99%"}, {"frequency_cm-1": 52, "symmetry": "Ag", "relative_intensity": null, "raman_active": true, "kinetic_energy": "Tl 95%"}, {"frequency_cm-1": 65, "symmetry": "Au", "relative_intensity": 20, "raman_active": false, "kinetic_energy": "S 60%, Tl 23%, Si 16%", "motion": "shifts Si₂S₆ groups"}, {"frequency_cm-1": 77, "symmetry": "Ag", "relative_intensity": null, "raman_active": true, "kinetic_energy": "S 92%", "motion": "turns Si₂S₆ groups"}, {"frequency_cm-1": 77, "symmetry": "Au", "relative_intensity": 17, "raman_active": false, "kinetic_energy": "S 56%, Tl 29%", "motion": "shifts Si₂S₆ groups"}, {"frequency_cm-1": 92, "symmetry": "Au", "relative_intensity": 23, "raman_active": false, "kinetic_energy": "S 52%, Tl 34%", "motion": "shifts Si₂S₆ groups"}, {"frequency_cm-1": 100, "symmetry": "Ag", "relative_intensity": null, "raman_active": true, "kinetic_energy": "S 84%", "motion": "turns Si₂S₆ groups"}, {"frequency_cm-1": 115, "symmetry": "Ag", "relative_intensity": null, "raman_active": true, "kinetic_energy": "S 79%, Si 15%", "motion": "turns Si₂S₆ groups"}, {"frequency_cm-1": 119, "symmetry": "Au", "relative_intensity": 4, "raman_active": false, "kinetic_energy": "S 94%", "motion": "bends Si₂S₆ groups"}, {"frequency_cm-1": 124, "symmetry": "Au", "relative_intensity": 6, "raman_active": false, "kinetic_energy": "S 96%", "motion": "bends Si₂S₆ groups"}, {"frequency_cm-1": 160, "symmetry": "Ag", "relative_intensity": null, "raman_active": true, "kinetic_energy": "S 99%", "motion": "bends Si₂S₆ groups"}, {"frequency_cm-1": 175, "symmetry": "Ag", "relative_intensity": null, "raman_active": true, "kinetic_energy": "S 91%", "motion": "bends Si₂S₆ groups"}, {"frequency_cm-1": 186, "symmetry": "Au", "relative_intensity": 11, "raman_active": false, "kinetic_energy": "S 88%", "motion": "bends Si₂S₆ groups"}, {"frequency_cm-1": 201, "symmetry": "Ag", "relative_intensity": null, "raman_active": true, "kinetic_energy": "S 80%, Si 19%", "motion": "bends Si₂S₆ groups"}, {"frequency_cm-1": 220, "symmetry": "Au", "relative_intensity": 22, "raman_active": false, "kinetic_energy": "S 89%", "motion": "bends Si₂S₆ groups"}, {"frequency_cm-1": 228, "symmetry": "Ag", "relative_intensity": null, "raman_active": true, "kinetic_energy": "S 67%, Si 33%", "motion": "bends Si₂S₆ groups"}, {"frequency_cm-1": 239, "symmetry": "Au", "relative_intensity": 6, "raman_active": false, "kinetic_energy": "S 87%", "motion": "bends Si₂S₆ groups"}, {"frequency_cm-1": 276, "symmetry": "Ag", "relative_intensity": null, "raman_active": true, "kinetic_energy": "S 74%, Si 26%", "motion": "bends Si₂S₆ groups"}, {"frequency_cm-1": 378, "symmetry": "Au", "relative_intensity": 8, "raman_active": false, "kinetic_energy": "S 93%", "motion": "stretches Si–S"}, {"frequency_cm-1": 382, "symmetry": "Ag", "relative_intensity": null, "raman_active": true, "kinetic_energy": "Si 54%, S 46%", "motion": "stretches Si–S antisymmetrically"}, {"frequency_cm-1": 404, "symmetry": "Ag", "relative_intensity": null, "raman_active": true, "kinetic_energy": "S 100%", "motion": "stretches Si–S symmetrically"}, {"frequency_cm-1": 490, "symmetry": "Au", "relative_intensity": 100, "raman_active": false, "kinetic_energy": "Si 59%, S 41%", "motion": "stretches Si–S"}, {"frequency_cm-1": 510, "symmetry": "Au", "relative_intensity": 22, "raman_active": false, "kinetic_energy": "Si 64%, S 36%", "motion": "stretches Si–S"}, {"frequency_cm-1": 552, "symmetry": "Ag", "relative_intensity": null, "raman_active": true, "kinetic_energy": "Si 65%, S 35%", "motion": "stretches Si–S"}, {"frequency_cm-1": 565, "symmetry": "Au", "relative_intensity": 73, "raman_active": false, "kinetic_energy": "Si 65%, S 35%", "motion": "stretches Si–S antisymmetrically"}, {"frequency_cm-1": 565, "symmetry": "Ag", "relative_intensity": null, "raman_active": true, "kinetic_energy": "Si 66%, S 34%", "motion": "stretches Si–S"}]}, "ground_state": {"method": "r²SCAN+rVV10", "program": "dft", "energy_above_hull_meV_per_atom": 0, "magnetic_order": "none"}, "notes_on_the_results": {"notes": ["The Born charges, as means over directions and each element's atoms, are 2.01 for Tl, 2.52 for Si and −2.18 for S. A line's dipole needn't follow from the mean Born charges, since their principal values run from 1.43 to 2.59 for Tl, from 1.27 to 3.48 for Si and from −2.82 to −1.14 for S.", "The remaining notes are on the crystal's structure and ground state.", "Learned potentials relaxed some other structures of this formula and put them higher, and DFT didn't calculate them, so one may still be lower."]}, "run_times": {"this_property": ["r²SCAN+rVV10 finite-difference Γ-point phonons with their ground state (12 atoms, 48 k-points): 1.8 min on 16 vCPUs (AMD EPYC).", "r²SCAN DFPT permittivity and Born charges with their ground state (12 atoms, 48 k-points, further k-points of its own for the field's response): 36 s on 16 vCPUs (AMD EPYC).", "Together these used 38 vCPU-minutes."]}}